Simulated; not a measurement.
{"formula": "LuTe", "space_group": "Fm-3m", "property": "orbital make-up of the electronic states", "method": {"name": "r²SCAN+rVV10, with Löwdin's projections of the states", "program": "our DFT code", "known_error": "In our tests on 61 crystals, our DFT code and VASP agreed within 0.05 eV on a centre and 1 point on a share nine times in ten, but another choice of orbitals often changes a share by 10 to 60% of itself, and typically moves a centre by 0.1 eV, or by 0.3 for an early metal's d and 0.7 for a metal's p."}, "notes": ["Our DFT code projects the states on free atoms' orbitals, made orthogonal by Löwdin's method, and our own script averages over energy, so counts and shares are approximate.", "A shell's centre is the mean energy of the middle 80% of its filled states, over all its element's atoms, and its marks are the means around their 10% and 90% points. Its count includes its share of the bonds, so a formally empty shell has one too.", "Energies are from the Fermi level, and states are counted down to −12 eV, or −17 for Lu 5d, Te 5s and Te 5p. A shell may have gaps between its marks, so its centre is a mean and needn't be a level. Weight in a distant band can pull a mark far out, and the centre too.", "Densities of states are of both spins, and are converged to about 5%, except beside narrow peaks and in dips. Those at the Fermi level are averaged over about 0.1 eV, so beside a steep edge they take in its tail.", "The rest of the states lies in shells that aren't named, such as most elements' outer s, or in no orbital, as between the atoms. Most metals' empty p shells aren't projected on, so their neighbours' counts and shares take in part of that weight.", "The d shell of Lu is wide enough to take in part of the neighbours' states, so its weight in the filled states and at the Fermi level can be too high.", "r²SCAN puts Lu's filled 4f levels too high, so their centre is too shallow.", "These states are calculated without spin–orbit coupling, which would split Lu 4f and Te 5p.", "The remaining notes are on the crystal's structure and ground state.", "A real form can lie above another if it is made at high pressure or temperature. DFT can also misrank two forms, as r²SCAN puts rutile above anatase, and hcp Co above bcc."], "caution": "The crystal's structure or ground state is in some doubt; see the notes after the results.", "structure": {"cell": {"a": 5.99}, "sites": [["Lu", "4a", 0, 0, 0], ["Te", "4b", 0.5, 0.5, 0.5]], "relaxed_in": "r²SCAN+rVV10", "starting_structure": "a measured one from the Crystallography Open Database"}, "values": {"filled_shells": {"Lu 5d": {"electrons_per_atom": 2.4, "centre_eV": null, "lower_mark_eV": null, "upper_mark_eV": -0.3}, "Lu 4f": {"electrons_per_atom": 14.0, "centre_eV": -6.62, "lower_mark_eV": -6.7, "upper_mark_eV": -6.6}, "Te 5s": {"electrons_per_atom": 1.6, "centre_eV": -13.42, "lower_mark_eV": -13.9, "upper_mark_eV": -12.6}, "Te 5p": {"electrons_per_atom": 4.4, "centre_eV": -5.11, "lower_mark_eV": -6.7, "upper_mark_eV": -3.9}}, "states_at_the_fermi_level_per_eV_per_atom": 0.53, "mean_states_per_eV_per_atom_in_ranges_from_the_fermi_level": {"−1.5 to 0 eV": 0.3, "−0.3 to 0 eV": 0.49, "0 to 0.3 eV": 0.57, "0 to 1.5 eV": 0.96}, "shares_at_the_fermi_level_percent": {"Lu 5d": 80, "Te 5p": 7, "Te 5s": 1, "the rest": 11}, "states_at_the_fermi_level_per_eV_per_atom_of_its_element": {"Lu 5d": 0.85, "Lu 4f": 0.001, "Te 5s": 0.013, "Te 5p": 0.073}}, "ground_state": {"method": "r²SCAN+rVV10", "program": "our DFT code", "energy_above_hull_meV_per_atom": 68, "magnetic_order": "none"}, "notes_on_the_results": {"notes": ["Part of Lu 5d lies far down, among the s bands, which pull its lower mark down to −11.0 eV, and can pull its centre too, which comes out at −4.00 eV, so neither is given as a value.", "Within 1.5 eV of the Fermi level the density of states, per eV and atom and averaged over about 0.1 eV, is highest (1.53) at +1.40 eV. Within 1.5 eV of the Fermi level it is lowest (0.13) at the lower end of that range.", "The remaining notes are on the crystal's structure and ground state.", "Another structure of this formula, one from the Materials Project in space group P-6m2, lies 62 meV per atom below the crystal."]}, "run_times": {"this_property": ["Our DFT code, r²SCAN+rVV10 single point with density of states (2 atoms, 10×10×10 k-mesh, 19×19×19 k-mesh for the density of states): 12 s on 4 vCPUs (AMD EPYC)."]}}